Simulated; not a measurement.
{"title": "H₂Se(g) → SeH* + H*, at the two atoms of one dimer (bare Ge and bare Ge) on otherwise H-covered Ge(001)-2×1", "sort": "dissociative adsorption", "process": "epitaxy on Ge from the vapour, or its doping, pretreatment or contamination", "equation": "H₂Se(g) → SeH* + H*", "surface": "H-covered Ge(001)-2×1: rows of dimers, eight to a cell. Each dangling bond bears H, except at the reacting site. The site is the two atoms of one dimer (Ge and Ge), which are bare. What it costs to uncover a site isn't counted. In the equation, * marks a group on the surface.", "molecules": ["hydrogen selenide"], "series": [{"series": "dissociative adsorption, as the reaction changes (crystal: Ge; face: (001)-2×1; cover of the other sites: H; at the two atoms of one dimer (bare Ge and bare Ge))", "what_changes": "the reaction", "here": "H₂Se(g) → SeH* + H*"}, {"series": "dissociative adsorption, as the crystal changes (reaction: H₂Se(g) → SeH* + H*; face: (001)-2×1; cover of the other sites: H; site: the two atoms of one dimer)", "what_changes": "the crystal", "here": "Ge, at the two atoms of one dimer (bare Ge and bare Ge)"}, {"series": "dissociative adsorption, as the cover of the other sites changes (reaction: H₂Se(g) → SeH* + H*; crystal: Ge; face: (001)-2×1; at the two atoms of one dimer (bare Ge and bare Ge))", "what_changes": "the cover of the other sites", "here": "H"}, {"series": "dissociative adsorption, as the face changes (reaction: H₂Se(g) → SeH* + H*; crystal: Ge; cover of the other sites: H)", "what_changes": "the face", "here": "(001)-2×1, at the two atoms of one dimer (bare Ge and bare Ge)"}], "method": {"slab": "The slab has 7 atomic layers, and was built at the bulk's r²SCAN+rVV10 lattice constants. Its lowest two layers are held, as is the underside's ending of H. The top's reconstruction and cover were chosen, and weren't tested against others. For this record DFT relaxed all but the 64 held atoms of the slab's 158 (Ge₁₁₂H₄₆), in a periodic cell of 16.00 by 16.00 Å at 90° (2.56 nm²) that is 25 Å high.", "dft": "Plane-wave PAW DFT in our DFT code, with a cutoff of 510 eV (around which the plane waves fade out), the single k-point (0.25, 0.25), Gaussian smearing of 0.02 eV and a dipole correction. Each gas is one molecule in a box, at the same cutoff. Structures were converged on r²SCAN+rVV10's own forces, to 0.03 eV/Å unless a doubt says otherwise, by our optimiser, in which a learned potential only chooses the next point. Each energy is then a single point with a search for lower electronic states, magnetic ones included. The values in HSE06-D3(BJ), rev-vdW-DF2 and RPBE are such single points on r²SCAN+rVV10's structures, and not those methods' own minima or saddles. RPBE has no dispersion term, so can put a state that dispersion binds, as it does a large adsorbed molecule, far too high.", "search": "Paths were searched with the potential PET-MAD (PET-MAD-S 1.6, learned from r²SCAN without spin), with D3(BJ) added. From 2 choices of reacting atoms it relaxed 105 poses with the bonds half made, tried to climb from 11 of them to saddles, and drove the bonds from 10 other starts, and found 17 paths, repeats included. 2 of the lowest paths were then tried in DFT. The record gives one that runs downhill from the gas if there is one, and otherwise the lowest, preferring those without side reactions. Each saddle has a negative curvature in DFT, and was followed down on both sides. A lower path, or another reaction altogether, may exist. Any barrier between the gas and the path's start wasn't searched for in DFT.", "clusters": "A value “on a cluster” is the slab's in HSE06-D3(BJ), plus the named method's less HSE06-D3(BJ)'s on H14Ge9Se, which is cut from each structure around the reacting atoms, with H on its 12 cut bonds. A gas is its own cluster. Those runs are our DFT code's, all-electron and scalar-relativistic, with the functionals in x2c-TZVPPall with added diffuse functions, and with no counterpoise correction. Whatever the cluster leaves out, such as most of a molecule's binding by dispersion, stays the hybrid's. As a test of the cut, the change from r²SCAN+rVV10 to HSE06-D3(BJ) in the reaction energy differs by 0.03 eV between cluster and slab, or 2% of that value.", "zero_point_terms": "They are harmonic, from the vibrations of 9 atoms at and around the reacting bonds, with all the others held. Each is for r²SCAN+rVV10's own states, and needn't suit a method whose value is between others.", "warnings": "The optimiser's points go through the program's interface for dynamics, which can warn of a trajectory's energy whenever the search jumps to an unrelated structure. A real change of electronic state at a given structure shows against its single point, and is then listed as a doubt."}, "known_errors": ["This sort of step missed our check against measurements. Against 3 measured activation energies of hydrides' and HCl's sticking on Si(001) and Ge(001), with zero-point terms added and the lowest of our mechanisms for each, r²SCAN+rVV10 was off by 0.33 eV on average (98% of their mean size), and too low in each. On the same structures the error was 0.26 eV (77%) in HSE06-D3(BJ), 0.21 eV (62%) in rev-vdW-DF2, 0.19 eV (57%) in RPBE. An apparent activation energy of sticking is only a rough measure of the saddle's energy from the gas.", "In 94 random steps of this kind, a second search with two to four times the tries found a path more than 0.1 eV lower, or one with no barrier, in 6, where barriers averaged 1.0 eV. Six slower ones hadn't ended, and neither search can find a mechanism that wasn't among its routes.", "On our structures, mostly of non-metals, VASP's single points repeated 133 of r²SCAN+rVV10's barriers to 0.008 eV on average (1% of their mean size), and 159 reaction energies to 0.012 eV (1%). A finer k-mesh moved such values by under 0.01 eV on average (under 1%), and by 0.17 eV at most.", "Energies are electronic ones, extrapolated to no smearing, with no zero-point, thermal or entropy terms and no spin–orbit coupling. They hold for this slab and coverage, and the slab's size wasn't varied for this case."], "reacting_bonds": {"site_and_mechanism": "SeH goes to a surface Ge atom and H to the other", "bonds_to_form": ["Se159–Ge11", "H160–Ge12"], "bonds_to_break": ["Se159–H160"]}, "outcome": "One saddle was found on the path.", "values": [{"quantity": "barrier", "definition": "The energy of the saddle less that of the path's start.", "eV": {"r²SCAN+rVV10": 0.09, "HSE06-D3(BJ)": 0.12, "rev-vdW-DF2": 0.13, "RPBE": 0.15, "ωB97M-V on a cluster": 0.31}, "agreement": "The slab's 3 methods with dispersion span 0.04 eV.", "zero_point_term_to_add_eV": {"r²SCAN+rVV10": -0.06}}, {"quantity": "saddle's energy from the gas", "definition": "The energy of the saddle less that of the reactants apart. It's negative where the saddle lies below the gas's level.", "eV": {"r²SCAN+rVV10": -0.64, "HSE06-D3(BJ)": -0.69, "rev-vdW-DF2": -0.51, "RPBE": -0.12, "ωB97M-V on a cluster": -0.45}, "agreement": "The slab's 3 methods with dispersion agree on the sign, and span 0.18 eV, or 28% of r²SCAN+rVV10's value. RPBE, without dispersion, has the same sign as r²SCAN+rVV10.", "zero_point_term_to_add_eV": {"r²SCAN+rVV10": 0.01}}, {"quantity": "reverse barrier", "definition": "The energy of the saddle less that of the path's end.", "eV": {"r²SCAN+rVV10": 1.45, "HSE06-D3(BJ)": 1.45, "rev-vdW-DF2": 1.18, "RPBE": 1.23, "ωB97M-V on a cluster": 1.7}, "agreement": "The slab's 3 methods with dispersion span 0.27 eV, or 19% of r²SCAN+rVV10's value.", "zero_point_term_to_add_eV": {"r²SCAN+rVV10": -0.05}}, {"quantity": "adsorption energy", "definition": "The energy of the path's start less that of the reactants apart. It's negative where the gas binds. In that state Ge11–Se159 formed already, though none of the step's bonds has parted. Only places near the reacting sites were searched.", "eV": {"r²SCAN+rVV10": -0.72, "HSE06-D3(BJ)": -0.82, "rev-vdW-DF2": -0.65, "RPBE": -0.28, "ωB97M-V on a cluster": -0.76}, "agreement": "The slab's 3 methods with dispersion agree on the sign, and span 0.17 eV, or 24% of r²SCAN+rVV10's value. RPBE, without dispersion, has the same sign as r²SCAN+rVV10.", "zero_point_term_to_add_eV": {"r²SCAN+rVV10": 0.06}}, {"quantity": "reaction energy", "definition": "The energy of the path's end less that of the reactants apart. It's negative where the step releases energy. The product is the minimum in which this path ends, and may not be the lowest.", "eV": {"r²SCAN+rVV10": -2.09, "HSE06-D3(BJ)": -2.15, "rev-vdW-DF2": -1.69, "RPBE": -1.36, "ωB97M-V on a cluster": -2.15}, "agreement": "The slab's 3 methods with dispersion agree on the sign, and span 0.46 eV, or 22% of r²SCAN+rVV10's value. RPBE, without dispersion, has the same sign as r²SCAN+rVV10.", "zero_point_term_to_add_eV": {"r²SCAN+rVV10": 0.06}}], "rate_constants": {"about": "log₁₀ of rates in s⁻¹ over one saddle at one site, by harmonic transition-state theory. Each takes its method's energies, and r²SCAN+rVV10's quantum vibrations of the atoms that the zero-point terms cover, with those under 50 cm⁻¹ raised to that. The spread is that of the methods with dispersion. It isn't the whole error, since tunnelling, other paths, anharmonic motion and the other atoms' entropy are left out. None is given where a barrier is too low for the theory, or from a molecule that the method binds by under 3kT. They haven't been checked against measurements, and aren't rates of growth or etching.", "tables": [{"of": "From the gas over the saddle. It's for a free site and an ideal gas at 1 Torr, and holds while adsorbed molecules mostly desorb again. None is given where they would mostly fill the site.", "rates": [{"celsius": 500, "log10_per_second": {"r²SCAN+rVV10": null, "HSE06-D3(BJ)": null, "rev-vdW-DF2": null, "RPBE": 2.3, "ωB97M-V on a cluster": 4.5}}]}, {"of": "From the path's start over the saddle. The molecule can desorb instead, so this doesn't rank gases by how readily they react.", "rates": [{"celsius": 300, "log10_per_second": {"r²SCAN+rVV10": null, "HSE06-D3(BJ)": 11.2, "rev-vdW-DF2": 11.1, "RPBE": 10.9, "ωB97M-V on a cluster": 9.5}}, {"celsius": 400, "log10_per_second": {"r²SCAN+rVV10": null, "HSE06-D3(BJ)": 11.2, "rev-vdW-DF2": 11.2, "RPBE": 11.0, "ωB97M-V on a cluster": 9.8}}, {"celsius": 500, "log10_per_second": {"r²SCAN+rVV10": null, "HSE06-D3(BJ)": 11.3, "rev-vdW-DF2": 11.2, "RPBE": 11.1, "ωB97M-V on a cluster": 10.1}}]}, {"of": "Backwards from the path's end over the saddle.", "rates": [{"celsius": 300, "log10_per_second": {"r²SCAN+rVV10": 0.2, "HSE06-D3(BJ)": 0.1, "rev-vdW-DF2": 2.6, "RPBE": 2.1, "ωB97M-V on a cluster": -2.0}, "spread_in_decades": 4.6}, {"celsius": 400, "log10_per_second": {"r²SCAN+rVV10": 2.0, "HSE06-D3(BJ)": 2.0, "rev-vdW-DF2": 4.1, "RPBE": 3.7, "ωB97M-V on a cluster": 0.2}, "spread_in_decades": 3.9}, {"celsius": 500, "log10_per_second": {"r²SCAN+rVV10": 3.4, "HSE06-D3(BJ)": 3.4, "rev-vdW-DF2": 5.2, "RPBE": 4.8, "ωB97M-V on a cluster": 1.8}, "spread_in_decades": 3.4}]}]}, "states": {"about": "All of these are r²SCAN+rVV10's, unless a key names another method. An atom's number is its place in the cell, and a bonded neighbour is any atom within about 1.3 times the sum of the covalent radii, which at a saddle can be a mere contact. Energies count from the surface before the step, with any arriving gas far away. An imaginary wavenumber is from DFT's curvature along a direction that the optimiser's model gave, so its size is a lower limit. Stiff vibrations are the harmonic ones above 1300 cm⁻¹, of the atoms around the reacting bonds alone. Bader's charges are left out where their basins were doubtful, and on a slab with covalent bonds between like atoms, where their signs can mislead. Löwdin's are on another scale, and are too positive by the electrons that their orbitals miss, as their mean shows. A slab's gap and edges are those of the whole thin slab at its k-points, surface states and underside included, so they aren't the material's own. Those points omit Γ, so they can overstate even the slab's gap, and serve only to compare states. Where a molecule has no bound empty level, its LUMO is a state of its box. The dipole is the whole cell's, and is positive where its positive end is on top.", "in_order": [{"state": "the surface before the step", "is": "a minimum", "bonded_neighbours_Å": {"Ge11": "Ge23 2.43, Ge27 2.44, Ge12 2.50", "Ge12": "Ge11 2.50, Ge28 2.52, Ge24 2.52"}, "loewdin_charges_e": {"Ge11": 0.21, "Ge12": -0.1, "mean of all atoms": 0.03}, "gap_eV": {"r²SCAN+rVV10": 1.12, "HSE06-D3(BJ)": 1.5}, "band_edges_from_the_vacuum_eV": {"r²SCAN+rVV10": {"highest_filled": -5.08, "lowest_empty": -3.97}, "HSE06-D3(BJ)": {"highest_filled": -5.24, "lowest_empty": -3.74}}, "dipole_e_Å": 0.15}, {"state": "the arriving gas", "is": "a molecule of H₂Se", "lengths_Å": {"Se159–H160": 1.46}, "stiff_vibrations_per_cm": [2427, 2441], "bonded_neighbours_Å": {"Se159": "H161 1.46, H160 1.46", "H160": "Se159 1.46"}, "loewdin_charges_e": {"Se159": -0.11, "H160": 0.12, "mean of all atoms": 0.04}, "homo_lumo_gap_eV": {"r²SCAN+rVV10": 5.63, "HSE06-D3(BJ)": 5.88}}, {"state": "the path's start", "is": "a minimum", "energy_eV": -0.72, "lengths_Å": {"Se159–Ge11": 2.67, "H160–Ge12": 3.51, "Se159–H160": 1.47}, "stiff_vibrations_per_cm": [2349, 2367], "bonded_neighbours_Å": {"Ge11": "Ge27 2.46, Ge23 2.46, Ge12 2.56, Se159 2.67", "Ge12": "Ge24 2.52, Ge28 2.52, Ge11 2.56", "Se159": "H160 1.47, H161 1.47, Ge11 2.67", "H160": "Se159 1.47"}, "loewdin_charges_e": {"Ge11": 0.12, "Ge12": -0.16, "Se159": 0.21, "H160": 0.14, "mean of all atoms": 0.03}, "gap_eV": {"r²SCAN+rVV10": 1.7, "HSE06-D3(BJ)": 2.09}, "dipole_e_Å": 0.6}, {"state": "the saddle", "is": "a saddle", "energy_eV": -0.64, "lengths_Å": {"Se159–Ge11": 2.61, "H160–Ge12": 2.17, "Se159–H160": 1.6}, "angles_deg": {"H160–Se159–Ge11": 72, "Se159–H160–Ge12": 135}, "imaginary_wavenumber_per_cm": 141, "stiff_vibrations_per_cm": [2372], "bonded_neighbours_Å": {"Ge11": "Ge23 2.44, Ge27 2.44, Ge12 2.54, Se159 2.61", "Ge12": "Ge24 2.50, Ge28 2.50, Ge11 2.54", "Se159": "H161 1.47, H160 1.60, Ge11 2.61", "H160": "Se159 1.60"}, "loewdin_charges_e": {"Ge11": 0.13, "Ge12": -0.16, "Se159": 0.12, "H160": 0.1, "mean of all atoms": 0.03}, "gap_eV": {"r²SCAN+rVV10": 1.72, "HSE06-D3(BJ)": 2.1}, "dipole_e_Å": 0.41}, {"state": "the path's end", "is": "a minimum", "energy_eV": -2.09, "lengths_Å": {"Se159–Ge11": 2.38, "H160–Ge12": 1.54, "Se159–H160": 4.07}, "stiff_vibrations_per_cm": [2055, 2389], "bonded_neighbours_Å": {"Ge11": "Se159 2.38, Ge27 2.45, Ge23 2.45, Ge12 2.51", "Ge12": "H160 1.54, Ge24 2.45, Ge28 2.45, Ge11 2.51", "Se159": "H161 1.47, Ge11 2.38", "H160": "Ge12 1.54"}, "loewdin_charges_e": {"Ge11": 0.16, "Ge12": 0.09, "Se159": -0.16, "H160": -0.01, "mean of all atoms": 0.03}, "gap_eV": {"r²SCAN+rVV10": 1.76, "HSE06-D3(BJ)": 2.15}, "dipole_e_Å": 0.11}]}, "structures": {"about": "Positions in Å of the reacting groups and the atoms that hold them, with the vacuum along +z. The slab is periodic in its plane, so two bonded atoms may be printed a cell apart. The minima and saddles are r²SCAN+rVV10's.", "the path's start": "Ge11 8.99 8.00 15.11; Ge12 11.47 8.00 15.76; Ge23 8.11 5.98 14.03; Ge24 11.88 6.12 14.13; Ge27 8.11 10.03 14.05; Ge28 11.88 9.88 14.14; Se159 7.77 7.85 17.47; H160 8.98 8.20 18.23; H161 8.08 6.41 17.59", "the saddle": "Ge11 8.91 8.00 15.09; Ge12 11.38 8.00 15.64; Ge23 8.09 5.95 14.04; Ge24 11.90 6.09 14.12; Ge27 8.09 10.05 14.06; Ge28 11.90 9.92 14.12; Se159 8.54 7.94 17.68; H160 10.12 7.97 17.41; H161 8.57 6.47 17.69", "the path's end": "Ge11 8.74 8.00 15.30; Ge12 11.25 8.00 15.34; Ge23 8.11 5.99 14.06; Ge24 11.89 6.00 14.08; Ge27 8.11 10.02 14.05; Ge28 11.89 10.00 14.08; Se159 7.75 8.15 17.46; H160 11.76 8.00 16.79; H161 8.18 6.80 17.84"}, "run_times": ["relaxations with the learned potential PET-MAD and D3(BJ) (158 atoms): 27 s on 8 vCPUs (Intel Xeon).", "search for the step's paths with the learned potential PET-MAD and D3(BJ) (161 atoms): 3,308 s on 16 vCPUs (AMD EPYC).", "r²SCAN+rVV10 relaxation in our DFT code, with the learned potential PET-MAD choosing the steps, 4 runs (158 to 161 atoms): 154 to 847 s each on 16 vCPUs (Intel Xeon, Intel Xeon 6975P-C, Intel Xeon Platinum 8375C).", "r²SCAN+rVV10 single point in our DFT code, with a search for lower electronic states, 7 runs (158 to 161 atoms): 219 to 787 s each on 16 vCPUs (AMD EPYC, Intel Xeon).", "r²SCAN+rVV10 relaxation of a molecule in our DFT code, with the learned potential PET-MAD choosing the steps (3 atoms): 20 s on 8 vCPUs (AMD EPYC).", "r²SCAN+rVV10 single point of a molecule in our DFT code, with a search for lower electronic states (3 atoms): 17 s on 8 vCPUs (AMD EPYC).", "r²SCAN+rVV10 search for saddles and their ends in our DFT code, with the learned potential PET-MAD choosing the steps (161 atoms): 4,693 s on 16 vCPUs (AMD EPYC 9755).", "rev-vdW-DF2 single point of a molecule in our DFT code, with a search for lower electronic states (3 atoms): 12 s on 8 vCPUs (AMD EPYC).", "RPBE single point of a molecule in our DFT code, with a search for lower electronic states (3 atoms): 6 s on 8 vCPUs (AMD EPYC).", "HSE06-D3(BJ) single point of a molecule in our DFT code, with a search for lower electronic states (3 atoms): 12 s on 8 vCPUs (AMD EPYC).", "rev-vdW-DF2 single point in our DFT code, with a search for lower electronic states (158 atoms): 261 s on 16 vCPUs (AMD EPYC).", "RPBE single point in our DFT code, with a search for lower electronic states (158 atoms): 189 s on 16 vCPUs (AMD EPYC).", "HSE06-D3(BJ) single point in our DFT code, with a search for lower electronic states (158 atoms): 35 s on one H200.", "rev-vdW-DF2 single points on 3 structures in our DFT code, with a search for lower electronic states (161 atoms): 591 s on 16 vCPUs (AMD EPYC).", "RPBE single points on 3 structures in our DFT code, with a search for lower electronic states (161 atoms): 891 s on 16 vCPUs (Intel Xeon).", "a run of our DFT code that needed more memory (161 atoms): 1,064 s on 16 vCPUs (Intel Xeon Platinum 8488C).", "HSE06-D3(BJ) single points on 3 structures in our DFT code, with a search for lower electronic states (161 atoms): 4,961 s on 32 vCPUs (Intel Xeon).", "r²SCAN+rVV10 force constants by finite differences in our DFT code, 4 runs (158 to 161 atoms): 1,258 to 1,784 s each on 16 vCPUs (AMD EPYC).", "r²SCAN+rVV10 force constants by finite differences in our DFT code (3 atoms): 35 s on 8 vCPUs (AMD EPYC).", "single points of a molecule or a capped cluster in HSE06-D3(BJ), ωB97M-V, r²SCAN+rVV10, in a triple-zeta basis, in our DFT code, 2 runs (3 to 21 atoms): 4 to 43 s each on 8 vCPUs (AMD EPYC).", "single points of a molecule or a capped cluster in HSE06-D3(BJ), ωB97M-V, r²SCAN+rVV10, in a triple-zeta basis, in our DFT code, 3 runs (24 atoms): 51 to 60 s each on 16 vCPUs (AMD EPYC 9755, Intel Xeon)."]}